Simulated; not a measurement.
{"material": "amorphous In₆₂Zn₂₀Sn₁₈ oxide", "family": "amorphous oxide semiconductors", "design": {"base": "In", "second": "Zn", "second_percent": 20, "third": "Sn", "third_percent": 18, "fourth": null, "fourth_percent": 0}, "nominal_atomic_percent": {"In": 24.9, "O": 59.84, "Sn": 7.23, "Zn": 8.03}, "method": "One cell of this glass, which learned potentials quenched from the melt and DFT then relaxed. One cell's values scatter about the glass's. Springs kept the hot anions from pairing. So fast a quench leaves more disorder than a real glass has, and the composition may really crystallise or unmix. VASP then calculated the cells in r²SCAN+rVV10 at one k-point, without spin. A cell counts as relaxed if no force is over 0.15 eV/Å. A learned potential proposes how the ions follow a strain or a field, and directions in which it slides are pinned. That can leave one cell's modulus a fifth too high. The moduli are Voigt's averages, an upper bound. Neighbours are counted within 1.32 times the cation's usual distance to its three nearest anions, and their means are over the cations. The mean bond length averages each kind of bond's median. The formation energy is from the elements' crystals and molecules, whose runs had their own cutoff and k-meshes, with no correction. The electrons' responses are plain r²SCAN's. The spectrum is of independent electrons on a finer mesh, with the empty bands raised by HSE06's shift. Tauc's line is fitted where α is 30,000 to 200,000 per cm, and no gap is given where it ends well below the cells' lowest transitions. The index is at 633 nm, from ε∞ in a finite field, with that spectrum's dispersion.", "check_against_measurements": {"summary": "Against measurements on dense films and bulk glasses of oxides and oxynitrides, this method's mean error, and its root-mean-square error in a change, were: density 1% low and 5% (45 cases); Young's modulus 18% low and 21% (29 cases); index 1% high and 3% (34 cases); dielectric constant κ 3% low and 37% (76 cases); Tauc gap 13% low and 23% (31 cases, and 1 with no value). Over amorphous materials of all sorts, they were 1% high and 2% for 50 bond lengths, and 1% high and 13% for 53 coordination numbers. No formation energy or thermal conductivity was compared.", "properties": {"density": {"bar": "met", "least_change_taken_as_resolved": "12%"}, "Young's modulus": {"bar": "missed, with an error in a change of 21% (23% among films), against a bar of 11% and 64% for predicting no change", "least_change_taken_as_resolved": "26%"}, "refractive index": {"bar": "missed, with an error in a change of 4.1% among films, against a bar of 3.5% and 19% for predicting no change", "least_change_taken_as_resolved": "7%"}, "dielectric constant κ": {"bar": "missed, with an error in a change of 37% (45% among films), against a bar of 15% and 90% for predicting no change", "least_change_taken_as_resolved": "57%"}, "mean bond length": {"bar": "missed, with an error in a change of 2.7% among films, against a bar of 2% and 22% for predicting no change", "least_change_taken_as_resolved": "4%"}, "mean coordination number": {"bar": "missed, with an error in a change of 13% (15% among films), against a bar of 10% and 69% for predicting no change", "least_change_taken_as_resolved": "17%"}}}, "atoms_in_the_cell": {"In": 24, "O": 58, "Sn": 7, "Zn": 8}, "density_g_per_cm3": 6.273, "youngs_modulus_gpa": 92.972, "mean_coordination": 5.256, "mean_bond_length_angstrom": 2.103, "formation_energy_ev_per_atom": -1.715, "bulk_modulus_gpa": 91.083, "shear_modulus_gpa": 34.955, "failures": [], "structure_from_the_learned_potential": {"cubic_cell_side_angstrom": 11.025, "positions_angstrom": {"In": [[9.005, 4.851, 4.759], [4.253, 1.806, 10.698], [0.902, 3.227, 4.772], [0.535, 8.678, 6.285], [4.341, 9.825, 5.729], [7.245, 1.528, 4.377], [4.426, 8.225, 0.6], [8.23, 7.062, 7.838], [3.042, 3.51, 7.706], [7.626, 10.044, 6.52], [8.892, 8.097, 4.496], [5.96, 4.594, 10.202], [6.688, 10.343, 9.758], [10.375, 3.489, 1.908], [2.519, 8.846, 3.216], [8.827, 0.633, 1.31], [0.592, 2.778, 9.711], [9.466, 1.872, 6.69], [0.131, 5.468, 7.201], [1.656, 8.614, 9.301], [2.766, 5.468, 9.905], [7.011, 3.482, 1.909], [6.401, 9.589, 2.761], [1.407, 10.957, 1.128]], "O": [[8.648, 10.566, 10.563], [8.237, 3.277, 3.602], [2.768, 2.738, 4.061], [3.823, 3.689, 9.776], [0.447, 1.274, 5.796], [2.022, 7.532, 4.816], [10.445, 6.652, 5.497], [8.571, 6.328, 3.367], [10.989, 4.712, 3.5], [0.451, 10.027, 8.11], [8.77, 2.633, 0.955], [10.988, 2.032, 3.236], [10.251, 3.775, 6.147], [3.767, 5.761, 7.963], [7.244, 0.477, 2.575], [0.543, 7.878, 2.5], [7.037, 9.053, 4.789], [8.931, 0.462, 5.179], [5.786, 0.169, 6.256], [0.192, 1.154, 10.943], [4.635, 6.384, 10.475], [3.739, 8.653, 9.468], [2.355, 10.039, 6.213], [5.227, 1.791, 3.911], [7.77, 5.765, 6.178], [10.44, 10.646, 2.111], [9.409, 7.212, 0.378], [3.348, 7.026, 2.165], [7.448, 2.566, 6.255], [4.47, 7.926, 6.617], [0.213, 4.257, 0.186], [4.394, 9.827, 3.634], [10.63, 9.361, 4.619], [4.712, 3.018, 6.567], [10.214, 1.648, 8.577], [7.319, 5.222, 0.706], [5.977, 7.503, 2.125], [5.868, 9.726, 0.541], [7.754, 0.408, 8.078], [6.588, 3.347, 8.627], [3.064, 1.223, 1.188], [1.931, 4.694, 6.118], [1.805, 10.87, 3.317], [2.175, 1.765, 8.507], [9.124, 8.614, 6.78], [5.193, 0.74, 9.171], [1.312, 4.438, 8.688], [8.406, 8.772, 2.35], [2.6, 9.217, 1.047], [0.299, 9.513, 10.704], [6.655, 8.709, 8.389], [9.787, 5.994, 8.652], [5.864, 2.838, 0.364], [4.33, 5.548, 4.938], [1.315, 6.81, 10.415], [5.45, 4.386, 2.972], [6.539, 6.044, 8.632], [1.481, 7.288, 7.525]], "Sn": [[6.129, 1.686, 7.61], [7.861, 6.919, 1.597], [3.057, 6.482, 6.177], [10.904, 0.221, 4.07], [4.503, 3.552, 4.54], [10.342, 10.911, 9.564], [5.029, 7.397, 8.521]], "Zn": [[1.655, 0.493, 7.187], [10.195, 8.76, 1.347], [3.491, 1.057, 3.141], [1.687, 7.228, 1.173], [6.845, 4.492, 7.152], [0.497, 6.529, 3.853], [10.421, 5.885, 10.465], [4.833, 6.188, 3.072]]}}, "structure_relaxed_by_dft": {"cubic_cell_side_angstrom": 11.007, "positions_angstrom": {"In": [[8.99, 4.846, 4.748], [4.235, 1.793, 10.684], [0.902, 3.22, 4.77], [0.529, 8.672, 6.284], [4.352, 9.811, 5.717], [7.225, 1.516, 4.383], [4.412, 8.212, 0.601], [8.221, 7.039, 7.816], [3.049, 3.516, 7.694], [7.616, 10.019, 6.526], [8.878, 8.085, 4.482], [5.951, 4.58, 10.182], [6.673, 10.338, 9.745], [10.364, 3.492, 1.899], [2.508, 8.83, 3.212], [8.812, 0.635, 1.316], [0.593, 2.779, 9.688], [9.457, 1.874, 6.68], [0.141, 5.462, 7.185], [1.651, 8.608, 9.29], [2.765, 5.455, 9.911], [6.997, 3.458, 1.902], [6.387, 9.578, 2.753], [1.4, 10.945, 1.135]], "O": [[8.626, 10.544, 10.554], [8.207, 3.269, 3.606], [2.761, 2.73, 4.059], [3.822, 3.68, 9.774], [0.447, 1.27, 5.789], [2.019, 7.522, 4.811], [10.414, 6.644, 5.487], [8.544, 6.314, 3.352], [10.973, 4.703, 3.492], [0.447, 10.022, 8.09], [8.764, 2.635, 0.945], [10.968, 2.032, 3.228], [10.24, 3.772, 6.135], [3.76, 5.756, 7.957], [7.218, 0.489, 2.567], [0.532, 7.868, 2.502], [7.018, 9.039, 4.784], [8.914, 0.451, 5.173], [5.791, 0.178, 6.245], [0.204, 1.153, 10.915], [4.635, 6.376, 10.464], [3.733, 8.641, 9.449], [2.366, 10.016, 6.212], [5.211, 1.769, 3.923], [7.744, 5.764, 6.154], [10.422, 10.633, 2.112], [9.383, 7.194, 0.363], [3.324, 7.007, 2.154], [7.444, 2.572, 6.25], [4.478, 7.915, 6.602], [0.24, 4.254, 0.189], [4.386, 9.819, 3.618], [10.612, 9.343, 4.612], [4.718, 3.02, 6.557], [10.188, 1.663, 8.571], [7.294, 5.209, 0.71], [5.956, 7.495, 2.118], [5.855, 9.719, 0.54], [7.753, 0.414, 8.079], [6.593, 3.337, 8.622], [3.066, 1.21, 1.203], [1.933, 4.691, 6.096], [1.8, 10.847, 3.324], [2.18, 1.77, 8.492], [9.124, 8.605, 6.789], [5.168, 0.732, 9.145], [1.315, 4.435, 8.673], [8.385, 8.765, 2.341], [2.584, 9.203, 1.032], [0.284, 9.492, 10.678], [6.647, 8.707, 8.374], [9.769, 5.965, 8.63], [5.867, 2.802, 0.351], [4.334, 5.544, 4.925], [1.308, 6.798, 10.384], [5.417, 4.358, 2.939], [6.534, 6.036, 8.618], [1.481, 7.277, 7.517]], "Sn": [[6.125, 1.686, 7.606], [7.84, 6.909, 1.588], [3.063, 6.476, 6.166], [10.882, 0.221, 4.069], [4.495, 3.544, 4.527], [10.312, 10.897, 9.544], [5.027, 7.386, 8.508]], "Zn": [[1.667, 0.492, 7.178], [10.172, 8.75, 1.333], [3.495, 1.026, 3.156], [1.661, 7.22, 1.158], [6.835, 4.476, 7.131], [0.506, 6.512, 3.849], [10.405, 5.87, 10.443], [4.816, 6.168, 3.052]]}}, "run_times": ["melt and quench on the learned potential PET-MAD-S 1.6 (with VASP's single points, to correct its pressure), 6 runs (97 to 102 atoms): 3,241 to 4,024 s each on 16 vCPUs (AMD EPYC).", "r²SCAN+rVV10 relaxation in VASP, 6 runs (97 to 102 atoms): 678 to 7,650 s each on 16 vCPUs (AMD EPYC, Intel Xeon).", "r²SCAN response to a field in VASP, 4 runs (97 to 102 atoms): 2,703 to 4,176 s each on 16 vCPUs (AMD EPYC).", "r²SCAN+rVV10 force constants in VASP, 4 runs (97 to 102 atoms): 1,241 to 2,198 s each on 16 vCPUs (AMD EPYC).", "r²SCAN+rVV10 elastic constants in VASP, 6 runs (97 to 102 atoms): 2,445 to 3,992 s each on 16 vCPUs (AMD EPYC, Intel Xeon).", "HSE06 levels in VASP, 4 runs (97 to 102 atoms): 247 to 386 s each on 16 vCPUs (AMD EPYC, Intel Xeon).", "r²SCAN optical spectrum in VASP, 4 runs (97 to 102 atoms): 1,066 to 2,488 s each on 16 vCPUs (AMD EPYC, Intel Xeon)."]}